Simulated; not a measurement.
{"formula": "BaRhPdAs2", "space_group": "I-4m2", "property": "plasma frequency and Fermi velocity", "method": {"name": "r²SCAN", "program": "The DFT code and BoltzTraP2 26.3.1", "known_error": "In our tests on 28 metals, its plasma frequencies missed the measured ones by 13% in the median and were mostly too high, most of all in the magnets Fe and FeSn, at 1.7 and 2.6 times the measured."}, "notes": ["BoltzTraP2 interpolated the bands from 180 irreducible k-points. The sums over the Fermi surface are at 300 K, without spin–orbit coupling. The plasma frequency is Drude's, unscreened. All electrons are taken to have one mean free path λ, which isn't calculated. Correlations that make electrons heavier are left out."], "structure": {"cell": {"a": 4.267, "c": 12.208}, "sites": [["Ba", "2a", 0, 0, 0], ["Rh", "2c", 0, 0.5, 0.25], ["Pd", "2d", 0, 0.5, 0.75], ["As", "4e", 0, 0, 0.3528]], "relaxed_in": "r²SCAN", "starting_structure": "a calculated one from the Alexandria database"}, "values": {"plasma_frequency_eV": 4.24, "rms_fermi_velocity_1e5_m_per_s": 4.51, "resistivity_times_mean_free_path_1e-16_ohm_m2": 12.9, "lowest_plasma_frequency_eV": 2.74, "highest_plasma_frequency_eV": 4.82, "resistivity_times_mean_free_path_along_best_axis_1e-16_ohm_m2": 9.99, "resistivity_times_mean_free_path_along_worst_axis_1e-16_ohm_m2": 31.4}, "ground_state": {"method": "r²SCAN", "program": "dft", "energy_above_hull_meV_per_atom": 61, "magnetic_order": "none"}, "notes_on_the_results": {"notes": ["The plasma frequency is 4.82 eV in the ab plane and 2.74 along c, with a root mean square of 4.24. On their own k-mesh, these sums have 0.75 states per eV and atom at the Fermi level.", "The resistivity times λ is 9.99 × 10⁻¹⁶ Ω m² in the ab plane and 31.4 along c, with a harmonic mean of 12.9."]}, "run_times": {"this_property": ["r²SCAN single point with band energies, 3 runs (5 atoms, 400 k-points): from 22 s (bands at 87 k-points) to 44 s (bands at 320 k-points) on 4 vCPUs (AMD EPYC), summing to 95 s.", "BoltzTraP2, band interpolation and Boltzmann transport, 2 runs (5 atoms, 4 bands): 6 s (87 irreducible k-points) and 8 s (180 irreducible k-points) on 4 vCPUs (Intel Xeon).", "Together these used 7.3 vCPU-minutes."]}}